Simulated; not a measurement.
{"formula": "Cs2Pd3Se4", "space_group": "Fmmm", "property": "Seebeck coefficient against doping and temperature", "of": {"carriers": "holes"}, "method": {"name": "Boltzmann equation at a constant relaxation time, on HSE06's bands with spin–orbit coupling, as our own script fitted them to its levels and r²SCAN's", "program": "The DFT code and BoltzTraP2 26.3.1", "known_error": "In our only tests with gaps over 1 eV in r²SCAN, on three oxides and TiCoSb, whose gaps reach 2.2 eV, it fell short of all 14 measured coefficients, typically by a third."}, "notes": ["BoltzTraP2 interpolated the bands from 272 k-points that symmetry leaves distinct, and misses further points near the edges by about 1 meV.", "Each mass is that of one parabolic band with as many holes and the same conductivity or Seebeck coefficient.", "While one sign of carrier conducts, the coefficient depends on how the relaxation time changes with energy, and not on its length. The second set of values has scattering in proportion to the density of states, which in doped crystals missed measurements by more, nearly always falling short, and sometimes had the wrong sign.", "The highest power factor is sought among the dopings of 10¹⁷ to 10²¹ per cm³ that give the coefficient the carriers' own sign, and leave the Fermi level within 0.5 eV of the gap.", "Doping only moves the Fermi level in the static crystal's bands, which is crude at 10²¹ per cm³. Phonon drag and polarons are left out, and whether the crystal can be so doped or so heated isn't calculated.", "The remaining notes are on the crystal's structure and ground state.", "The gap in r²SCAN+rVV10 is typically 20 to 30% too narrow, by our tests."], "caution": "Some of these results are doubtful; see the notes after them.", "values": {"net_doping_per_cm3": [1e+18, 1e+19, 1e+20, 1e+21], "seebeck_coefficient_microvolt_per_K": {"300 K": [620, 422, 231, 69], "600 K": [697, 498, 301, 112], "900 K": [732, 533, 335, 139]}, "seebeck_coefficient_with_scattering_by_density_of_states_microvolt_per_K": {"300 K": [555, 359, 178, 54], "600 K": [657, 459, 265, 92], "900 K": [701, 503, 306, 116]}, "seebeck_coefficient_by_axis_microvolt_per_K": {"a": {"300 K": [623, 425, 232, 64], "600 K": [694, 496, 298, 107], "900 K": [728, 530, 332, 135]}, "b": {"300 K": [622, 424, 233, 72], "600 K": [700, 502, 305, 115], "900 K": [735, 536, 338, 141]}, "c": {"300 K": [563, 366, 180, 74], "600 K": [667, 469, 275, 104], "900 K": [724, 527, 331, 152]}}, "conductivity_over_relaxation_time_1e18_per_ohm_m_s": {"300 K": [0.023, 0.23, 2.2, 19], "600 K": [0.02, 0.2, 1.9, 17], "900 K": [0.017, 0.17, 1.7, 15]}, "conductivity_over_relaxation_time_by_axis_1e18_per_ohm_m_s": {"a": {"300 K": [0.031, 0.31, 3.0, 25], "600 K": [0.026, 0.26, 2.6, 22], "900 K": [0.022, 0.22, 2.2, 19]}, "b": {"300 K": [0.036, 0.35, 3.5, 30], "600 K": [0.031, 0.31, 3.1, 27], "900 K": [0.027, 0.27, 2.7, 24]}, "c": {"300 K": [0.0027, 0.026, 0.22, 1.3], "600 K": [0.0016, 0.016, 0.15, 1.1], "900 K": [0.0013, 0.012, 0.12, 1.0]}}, "undoped_seebeck_coefficient_microvolt_per_K": {"900 K": -177}, "undoped_seebeck_coefficient_with_scattering_by_density_of_states_microvolt_per_K": {"900 K": -122}, "undoped_seebeck_coefficient_by_axis_microvolt_per_K": {"a": {"900 K": -148}, "b": {"900 K": 147}, "c": {"900 K": -1043}}, "undoped_conductivity_over_relaxation_time_1e18_per_ohm_m_s": {"900 K": 0.00022}, "undoped_conductivity_over_relaxation_time_by_axis_1e18_per_ohm_m_s": {"a": {"900 K": 0.00029}, "b": {"900 K": 0.00027}, "c": {"900 K": 0.00011}}, "undoped_carriers_of_each_sign_per_cm3": {"900 K": 5600000000000000.0}, "fermi_level_below_the_valence_band_top_eV": {"300 K": [-0.12, -0.06, 0.01, 0.12], "600 K": [-0.3, -0.18, -0.06, 0.11], "900 K": [-0.5, -0.32, -0.14, 0.08]}, "conductivity_mass_in_electron_masses": {"300 K": [1.2, 1.2, 1.3, 1.5], "600 K": [1.4, 1.4, 1.5, 1.7], "900 K": [1.7, 1.7, 1.7, 1.9]}, "seebeck_mass_in_electron_masses": {"300 K": [2.7, 2.7, 2.7, 2.4], "600 K": [2.4, 2.4, 2.4, 2.1], "900 K": [2.1, 2.1, 2.1, 1.8]}, "highest_power_factor_over_relaxation_time_1e10_W_per_m_K2_s": {"300 K": 14, "600 K": 25, "900 K": 31}, "doping_at_that_power_factor_per_cm3": {"300 K": 3e+20, "600 K": 4e+20, "900 K": 6e+20}, "seebeck_coefficient_at_that_power_factor_microvolt_per_K": {"300 K": 155, "600 K": 176, "900 K": 184}, "gap_of_these_bands_eV": 1.8}, "structure": {"cell": {"a": 6.489, "b": 11.108, "c": 14.085}, "sites": [["Cs", "8i", 0, 0, 0.346], ["Pd", "4a", 0, 0, 0], ["Pd", "8e", 0.25, 0.25, 0], ["Se", "16m", 0, 0.1677, 0.1152]], "relaxed_in": "r²SCAN+rVV10", "starting_structure": "a calculated one from the Materials Project"}, "ground_state": {"method": "r²SCAN+rVV10", "program": "dft", "energy_above_hull_meV_per_atom": 0, "magnetic_order": "none"}, "notes_on_the_results": {"notes": ["The bands are r²SCAN's, corrected by a fit to HSE06's own levels at 50 k-points. Near the edges the fit misses a point that is left out of it by about 8 meV, on average.", "The bands have a gap of 1.80 eV, against a gap of 1.22 eV in r²SCAN with spin–orbit coupling.", "Within 0.3 eV of their top, the valence bands have maxima at a point near k = (0.67, 0, 0) (2 valleys). Here k is in the reciprocal axes of the conventional cell. Valleys with a barrier of under 15 meV between them count as one.", "The undoped values hang on the gap, and the coefficient above all on the assumption that electrons and holes have the same relaxation time. At 900 K they hold only for a perfect crystal, since a real one's defects can outnumber so few carriers. At 900 K the coefficient can be tens of μV/K off, since the sums count no state over 18 kT from the Fermi level. At 300 and 600 K the gap is too wide for the sums to give them.", "The values without an axis are for grains of all orientations side by side. It can conduct under 5% as well along c as it does at best, so the coefficient there is of little use.", "The remaining notes are on the crystal's structure and ground state.", "An estimate puts this formula's other structure higher. It rests on a stored DFT result in the DFT code's r²SCAN, shifted by a fit to the scale of the DFT code's r²SCAN+rVV10. Only the shift depends on a structure that a learned potential relaxed."]}, "run_times": {"this_property": ["r²SCAN single point, 2 runs (9 atoms): 7 s (32 k-points) and 20 s (189 k-points) on 4 vCPUs (AMD EPYC).", "r²SCAN single point with band energies, 3 runs (9 atoms, 32 k-points): from 11 s (bands at 34 k-points) to 14 s (bands at 74 k-points) on 4 vCPUs (AMD EPYC), summing to 37 s.", "r²SCAN+SOC single point with band energies, 6 runs (9 atoms, 32 k-points): from 11 s (bands at 16 k-points) to 29 s (bands at 82 k-points) on 16 vCPUs (AMD EPYC), summing to 2.0 min.", "r²SCAN+SOC single point with band energies (9 atoms, 32 k-points, bands at 8 k-points): 25 s on 4 vCPUs (AMD EPYC).", "Gaussian-process model of a hybrid's correction to the bands, 4 runs: 1 to 2 s each on 4 vCPUs (AMD EPYC), summing to 6 s.", "HSE06+SOC single point with band energies, 4 runs (9 atoms, 3×3×3 k-mesh, light settings): from 79 s (bands at 9 k-points) to 91 s (bands at 12 k-points) on 16 vCPUs (AMD EPYC), summing to 5.6 min.", "BoltzTraP2, band interpolation and Boltzmann transport (9 atoms, 8 bands, 272 irreducible k-points): 6 s on 4 vCPUs (AMD EPYC).", "BoltzTraP2, band interpolation and search for valleys (9 atoms, 8 bands, 272 irreducible k-points): 4 s on 4 vCPUs (AMD EPYC).", "Together these used 2.2 vCPU-hours."]}}